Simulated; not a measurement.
{"formula": "SrNi4SbAs2", "space_group": "P4/mmm", "property": "orbital make-up of the electronic states", "method": {"name": "r²SCAN, with Löwdin's projections of the states", "program": "our DFT code", "known_error": "In our tests on 61 crystals, our DFT code and VASP agreed within 0.05 eV on a centre and 1 point on a share nine times in ten, but another choice of orbitals often changes a share by 10 to 60% of itself, and typically moves a centre by 0.1 eV, or by 0.3 for an early metal's d and 0.7 for a metal's p."}, "notes": ["Our DFT code projects the states on free atoms' orbitals, made orthogonal by Löwdin's method, and our own script averages over energy, so counts and shares are approximate.", "A shell's centre is the mean energy of the middle 80% of its filled states, over all its element's atoms, and its marks are the means around their 10% and 90% points. Its count includes its share of the bonds, so a formally empty shell has one too.", "Energies are from the Fermi level, and states are counted down to −12 eV, or −17 for Sb 5s, Sb 5p, As 4s and As 4p. A shell may have gaps between its marks, so its centre is a mean and needn't be a level. Weight in a distant band can pull a mark far out, and the centre too.", "Densities of states are of both spins, and are converged to about 5%, except beside narrow peaks and in dips. Those at the Fermi level are averaged over about 0.1 eV, so beside a steep edge they take in its tail.", "The rest of the states lies in shells that aren't named, such as most elements' outer s, or in no orbital, as between the atoms. Most metals' empty p shells aren't projected on, so their neighbours' counts and shares take in part of that weight.", "The empty d shell of Sr is projected on for the shares, and not for the counts.", "The d shell of Sr is wide enough to take in part of the neighbours' states, so its weight at the Fermi level can be too high.", "These states are calculated without spin–orbit coupling, which would split Sb 5p."], "structure": {"cell": {"a": 3.95, "c": 9.06}, "sites": [["Sr", "1a", 0, 0, 0], ["Ni", "4i", 0, 0.5, 0.3243], ["Sb", "1b", 0, 0, 0.5], ["As", "2h", 0.5, 0.5, 0.1929]], "relaxed_in": "r²SCAN", "starting_structure": "a calculated one from the Alexandria database"}, "values": {"filled_shells": {"Ni 3d": {"electrons_per_atom": 8.9, "centre_eV": -2.03, "lower_mark_eV": -3.8, "upper_mark_eV": -0.8}, "Sb 5s": {"electrons_per_atom": 1.6, "centre_eV": -10.52, "lower_mark_eV": -11.3, "upper_mark_eV": -5.8}, "Sb 5p": {"electrons_per_atom": 3.7, "centre_eV": -4.44, "lower_mark_eV": -5.9, "upper_mark_eV": -2.2}, "As 4s": {"electrons_per_atom": 1.7, "centre_eV": -11.7, "lower_mark_eV": -12.3, "upper_mark_eV": -7.6}, "As 4p": {"electrons_per_atom": 4.2, "centre_eV": -3.74, "lower_mark_eV": -5.5, "upper_mark_eV": -0.8}}, "states_at_the_fermi_level_per_eV_per_atom": 0.7, "mean_states_per_eV_per_atom_in_ranges_from_the_fermi_level": {"−1.5 to 0 eV": 0.93, "−0.3 to 0 eV": 0.81, "0 to 0.3 eV": 0.65, "0 to 1.5 eV": 0.46}, "shares_at_the_fermi_level_percent": {"Ni 3d": 60, "As 4p": 21, "Sb 5p": 7, "Sr 4d": 5, "Sb 5s": 1, "As 4s": 1, "the rest": 6}, "states_at_the_fermi_level_per_eV_per_atom_of_its_element": {"Sr 4d": 0.28, "Ni 3d": 0.83, "Sb 5s": 0.067, "Sb 5p": 0.38, "As 4s": 0.023, "As 4p": 0.58}}, "ground_state": {"method": "r²SCAN", "program": "our DFT code", "energy_above_hull_meV_per_atom": 100, "magnetic_order": "none"}, "notes_on_the_results": {"notes": ["Within 1.5 eV of the Fermi level the density of states, per eV and atom and averaged over about 0.1 eV, is highest (3.25) at the lower end of that range. Within 1.5 eV of the Fermi level it is lowest (0.25) at the upper end of that range."]}, "run_times": {"this_property": ["Our DFT code, r²SCAN single point with density of states, 2 runs (8 atoms, 324 k-points, 2,312-point k-mesh for the density of states): 9 to 31 s each on 16 vCPUs.", "Of these, the runs added for the analysis of the shells (methods run: r²SCAN) used 8.3 vCPU-minutes.", "Of these, the runs added for the analysis of the Fermi level (methods run: r²SCAN) used 2.4 vCPU-minutes.", "A calculation may also rest on runs that weren't added for it."]}}